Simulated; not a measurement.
{"formula": "Sr3YPd8", "space_group": "R3m", "property": "orbital make-up of the electronic states", "method": {"name": "r²SCAN, with Löwdin's projections of the states", "program": "our DFT code", "known_error": "In our tests on 61 crystals, our DFT code and VASP agreed within 0.05 eV on a centre and 1 point on a share nine times in ten, but another choice of orbitals often changes a share by 10 to 60% of itself, and typically moves a centre by 0.1 eV, or by 0.3 for an early metal's d and 0.7 for a metal's p."}, "notes": ["Our DFT code projects the states on free atoms' orbitals, made orthogonal by Löwdin's method, and our own script averages over energy, so counts and shares are approximate.", "A shell's centre is the mean energy of the middle 80% of its filled states, over all its element's atoms, and its marks are the means around their 10% and 90% points. Its count includes its share of the bonds, so a formally empty shell has one too.", "Energies are from the Fermi level, and states are counted down to −12 eV, or −17 for Y 4d. A shell may have gaps between its marks, so its centre is a mean and needn't be a level. Weight in a distant band can pull a mark far out, and the centre too.", "Densities of states are of both spins, and are converged to about 5%, except beside narrow peaks and in dips. Those at the Fermi level are averaged over about 0.1 eV, so beside a steep edge they take in its tail.", "The rest of the states lies in shells that aren't named, such as most elements' outer s, or in no orbital, as between the atoms. Most metals' empty p shells aren't projected on, so their neighbours' counts and shares take in part of that weight.", "The empty d shell of Sr is projected on for the shares, and not for the counts.", "The d shells of Sr and Y are wide enough to take in part of the neighbours' states, so their weight in the filled states and at the Fermi level can be too high."], "values": {"filled_shells": {"Y 4d": {"electrons_per_atom": 1.8, "centre_eV": -2.73, "lower_mark_eV": -4.3, "upper_mark_eV": -0.6}, "Pd 4d": {"electrons_per_atom": 9.5, "centre_eV": -2.81, "lower_mark_eV": -4.2, "upper_mark_eV": -1.3}}, "states_at_the_fermi_level_per_eV_per_atom": 0.56, "mean_states_per_eV_per_atom_in_ranges_from_the_fermi_level": {"−1.5 to 0 eV": 0.66, "−0.3 to 0 eV": 0.52, "0 to 0.3 eV": 0.52, "0 to 1.5 eV": 0.46}, "shares_at_the_fermi_level_percent": {"Pd 4d": 36, "Sr 4d": 17, "Y 4d": 12, "the rest": 35}, "states_at_the_fermi_level_per_eV_per_atom_of_its_element": {"Sr 4d": 0.39, "Y 4d": 0.78, "Pd 4d": 0.3}}, "structure": {"cell": {"a": 5.519, "c": 27.065}, "sites": [["Sr", "3a", 0, 0, 0], ["Sr", "3a", 0, 0, 0.1243], ["Sr", "3a", 0, 0, 0.4977], ["Y", "3a", 0, 0, 0.6234], ["Pd", "3a", 0, 0, 0.3109], ["Pd", "3a", 0, 0, 0.8115], ["Pd", "9b", 0.1653, 0.8347, 0.897], ["Pd", "9b", 0.1686, 0.8314, 0.3922]], "relaxed_in": "r²SCAN", "starting_structure": "a calculated one from the Alexandria database"}, "ground_state": {"method": "r²SCAN", "program": "our DFT code", "energy_above_hull_meV_per_atom": 52, "magnetic_order": "none"}, "notes_on_the_results": {"notes": ["Within 1.5 eV of the Fermi level the density of states, per eV and atom and averaged over about 0.1 eV, is highest (1.41) at −1.40 eV. Within 1.5 eV of the Fermi level it is lowest (0.26) at +0.45 eV."]}, "run_times": {"this_property": ["Our DFT code, r²SCAN single point with density of states, 2 runs (12 atoms, 8×8×8 k-mesh, 14×14×14 k-mesh for the density of states): 81 s to 1.7 min each on 16 vCPUs (AMD EPYC).", "Of these, the runs added for the analysis of the shells (methods run: r²SCAN) used 22 vCPU-minutes.", "Of these, the runs added for the analysis of the Fermi level (methods run: r²SCAN) used 28 vCPU-minutes.", "A calculation may also rest on runs that weren't added for it."]}}